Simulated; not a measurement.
{"formula": "Ba7SbSe5", "space_group": "Cmcm", "property": "relaxed structure and formation energy", "method": {"name": "r²SCAN+rVV10", "program": "dft", "known_error": "On compounds with a large volume per atom in our tests, it missed measured formation enthalpies by 0.06 eV per atom and volumes by 1.7% on average. Its competing phases and elements may have used any of our builds. Put on one zero, their energies agreed within 0.13 meV per atom in nine of ten, but about one magnetic run in fifty ended in another state."}, "notes": ["A learned potential took the relaxation's first steps, and DFT finished it. No distortion of lower symmetry was looked for, except any that an order of spins or orbitals brings, so the crystal may be unstable against one.", "The values with spin–orbit coupling rest on a further run, with no atom moved and the spins started along c. All the others leave it out.", "The hull is built from a list of measured and predicted phases of these elements, in the same method. Most of those were relaxed by a learned potential and then loosely by DFT, which in a few left the potential's cell as it was.", "A label such as Ba1 counts that element's sites, in the structure's order.", "The formation energy is relative to bcc Ba, rhombohedral Sb and trigonal Se.", "Our list of phases has no other structure of this formula, so none was compared.", "r²SCAN+rVV10 can give a metal moments that are too large, or that the real one lacks, and can choose the wrong order."], "caution": "Some of these results are doubtful; see the notes after them.", "structure": {"cell": {"a": 4.737, "b": 15.345, "c": 27.574}, "sites": [["Ba", "4c", 0, 0.4626, 0.25], ["Ba", "8f", 0, 0.0906, 0.6093], ["Ba", "8f", 0, 0.1813, 0.178], ["Ba", "8f", 0, 0.3639, 0.5351], ["Sb", "4c", 0, 0.7962, 0.25], ["Se", "4a", 0, 0, 0], ["Se", "8f", 0, 0.2731, 0.0728], ["Se", "8f", 0, 0.4558, 0.6412]], "relaxed_in": "r²SCAN+rVV10", "before_relaxation": {"source": "a calculated one from the Alexandria database", "space_group": "Cmcm", "cell": {"a": 4.774, "b": 15.539, "c": 27.906}, "sites": [["Ba", "4c", 0, 0.4579, 0.25], ["Ba", "8f", 0, 0.09, 0.6077], ["Ba", "8f", 0, 0.1813, 0.1768], ["Ba", "8f", 0, 0.3639, 0.5354], ["Sb", "4c", 0, 0.7943, 0.25], ["Se", "4a", 0, 0, 0], ["Se", "8f", 0, 0.2731, 0.0727], ["Se", "8f", 0, 0.4567, 0.6425]]}}, "values": {"formation_energy_eV_per_atom": -2.073, "energy_above_hull_meV_per_atom": 28, "cohesive_energy_eV_per_atom": 4.53, "band_gap_eV": 0.0, "states_at_fermi_level_per_eV_per_atom": 0.13, "unenhanced_sommerfeld_coefficient_mJ_per_K2_per_mol_of_atoms": 0.31, "density_g_per_cm3": 4.9, "volume_Å3_per_atom": 38.55, "magnetic_order": "ferromagnetic", "kind_of_order_is_decided_in_this_method": false, "net_moment_μB_per_formula_unit": 0.98, "formation_energy_with_spin_orbit_eV_per_atom": -2.073, "band_gap_with_spin_orbit_eV": 0.0, "states_at_fermi_level_with_spin_orbit_per_eV_per_atom": 0.12, "dimensions_of_bonding": 3, "is_polar": false, "nearest_neighbours_Å": {"Ba–Se": 3.22, "Ba–Sb": 3.48}, "neighbours": {"Ba1": "2 Se at 3.25 Å and 2 Sb at 3.48 Å [BaSe₂Sb₂, with angles of 86, 106 and 135°]", "Ba2": "5 Se (2 at 3.27 and 3 at 3.32 Å) and 1 Sb at 4.25 Å [BaSe₅ square pyramid]", "Ba3": "3 Se (1 at 3.22 and 2 at 3.33 Å) and 2 Sb at 3.56 Å [BaSe₃, with angles of 90 and 91°]", "Ba4": "6 Se at 3.25 to 3.33 Å [BaSe₆ octahedron]", "Sb": "8 Ba (2 at 3.48, 4 at 3.56 and 2 at 4.25 Å)", "Se1 and Se2": "6 Ba at 3.22 to 3.33 Å", "Se3": "6 Ba (2 at 3.25, 2 at 3.27 and 2 at 3.33 Å)"}, "shortest_distances_of_other_pairs_Å": {"Ba–Ba": 3.97}, "lowest_mixture_of_other_formulas": [{"formula": "BaSe", "space_group": "Fm-3m", "share_of_atoms": 0.769, "formation_energy_eV_per_atom": -2.395, "structure_is_from": "the Materials Project"}, {"formula": "Ba5Sb3", "space_group": "P6_3/mcm", "share_of_atoms": 0.205, "formation_energy_eV_per_atom": -1.262, "structure_is_from": "the Materials Project"}, {"formula": "Ba", "share_of_atoms": 0.026}], "energy_above_that_mixture_meV_per_atom": 28}, "notes_on_the_results": {"notes": ["The states at the Fermi level are averaged over about 0.1 eV. Its bands overlap so little that this average may be what gives it most of them, so they and the Sommerfeld coefficient are only rough.", "Through its 2 to 6 Se, each Ba shares edges with 0 to 12 Ba, and corners with 6 to 10 Ba (Ba–Se–Ba 88 to 180°). That count leaves out Sb.", "The magnetic order is undecided, since a rougher run with opposed spins, which are slight within the atomic spheres, ended near or below parallel spins and wasn't followed up.", "It has no gap, as the valence and conduction bands overlap, by at least 0.04 eV.", "With spin–orbit coupling it has no gap, as the valence and conduction bands, of both spins together, overlap by at least 0.04 eV. Without it there is none, as they overlap by at least 0.04 eV. The two overlaps come from different k-points, so a change in them needn't all be the coupling's.", "Its bands, in r²SCAN+rVV10, touch or overlap only slightly, and that functional can close a real gap."]}, "run_times": {"relaxation_and_ground_state": ["The learned potential PET-MAD, first guess at the structure, which DFT may not use (26 atoms): 19 s on 4 vCPUs (AMD EPYC).", "r²SCAN+rVV10 single point, 10 runs: from 14 s (26 atoms, 48 k-points, light settings) to 54 s (52 atoms, 24 k-points, spin-polarised, light settings) on 16 vCPUs (AMD EPYC), summing to 5.0 min.", "r²SCAN+rVV10 relaxation, 4 runs (26 atoms): from 37 s (96 k-points, 2 steps) to 75 s (40 k-points, spin-polarised, 6 steps) on 16 vCPUs (AMD EPYC), summing to 3.6 min.", "r²SCAN+rVV10 single point with band energies, 4 runs (26 atoms, 96 k-points, spin-polarised): from 47 s (bands at 1 k-point) to 2.2 min (bands at 86 k-points) on 16 vCPUs (AMD EPYC), summing to 5.6 min.", "r²SCAN+rVV10 single point with density of states (26 atoms, 20 k-points, 160-point k-mesh for the density of states, spin-polarised): 55 s on 16 vCPUs (AMD EPYC).", "r²SCAN+rVV10+SOC single point with density of states (26 atoms, 20 k-points, 160-point k-mesh for the density of states): 2.6 min on 16 vCPUs (AMD EPYC).", "r²SCAN+rVV10+SOC single point with band energies (26 atoms, 20 k-points, bands at 15 k-points): 1.7 min on 16 vCPUs (AMD EPYC).", "Together these used 5.2 vCPU-hours."]}}